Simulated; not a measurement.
{"formula": "CaYRu2Si2", "space_group": "P4mm", "property": "relaxed structure and formation energy", "method": {"name": "r²SCAN", "program": "dft", "known_error": "On alloys and other crystals with few anions or none in our tests, it missed measured formation enthalpies by 0.05 eV per atom and volumes by 1.5% on average. Its competing phases and elements may have used any of our builds. Put on one zero, their energies agreed within 0.13 meV per atom in nine of ten, but about one magnetic run in fifty ended in another state."}, "notes": ["A learned potential took the relaxation's first steps, and DFT finished it. No distortion of lower symmetry was looked for, except any that an order of spins or orbitals brings, so the crystal may be unstable against one.", "The hull is built from a list of measured and predicted phases of these elements, in the same method. Most of those were relaxed by a learned potential and then loosely by DFT, which in a few left the potential's cell as it was.", "In our tests the cohesive energies of 22 transition metals missed by 0.4 eV per atom on average, and a compound carries its elements' errors in proportion.", "The states at the Fermi level are averaged over about 0.1 eV.", "A label such as Si1 counts that element's sites, in the structure's order.", "Our list of phases has no other structure of this formula, so none was compared."], "values": {"formation_energy_eV_per_atom": -0.786, "energy_above_hull_meV_per_atom": 23, "cohesive_energy_eV_per_atom": 5.47, "band_gap_eV": 0.0, "states_at_fermi_level_per_eV_per_atom": 0.53, "unenhanced_sommerfeld_coefficient_mJ_per_K2_per_mol_of_atoms": 1.24, "density_g_per_cm3": 5.49, "volume_Å3_per_atom": 19.52, "magnetic_order": "none", "dimensions_of_bonding": 3, "is_polar": true, "nearest_neighbours_Å": {"Ru–Si": 2.41, "Y–Ru": 2.93, "Ca–Ru": 3.01}, "neighbours": {"Ca": "4 Ru at 3.01 Å, 6 Si (4 at 3.15, 1 at 3.22 and 1 at 3.29 Å) and 4 Y at 3.81 Å", "Y": "4 Ru at 2.93 Å, 6 Si (4 at 3.12, 1 at 3.20 and 1 at 3.32 Å) and 4 Ca at 3.81 Å", "Ru": "4 Si (2 at 2.41 and 2 at 2.42 Å), 2 Y at 2.93 Å, 4 Ru at 3.00 Å and 2 Ca at 3.01 Å", "Si1": "4 Ru at 2.41 Å, 4 Y at 3.12 Å and 2 Ca at 3.22 and 3.29 Å", "Si2": "4 Ru at 2.42 Å, 4 Ca at 3.15 Å and 2 Y at 3.20 and 3.32 Å"}, "shortest_distances_of_other_pairs_Å": {"Si–Si": 3.8}, "lowest_mixture_of_other_formulas": [{"formula": "YRu2Si2", "space_group": "I4/mmm", "share_of_atoms": 0.833, "formation_energy_eV_per_atom": -0.97, "structure_is_from": "the Materials Project"}, {"formula": "Ca", "share_of_atoms": 0.167}], "energy_above_that_mixture_meV_per_atom": 23}, "structure": {"cell": {"a": 4.239, "c": 6.517}, "sites": [["Ca", "1a", 0, 0, 0], ["Y", "1b", 0.5, 0.5, 0.3614], ["Ru", "2c", 0.5, 0, 0.6721], ["Si", "1a", 0, 0, 0.4945], ["Si", "1b", 0.5, 0.5, 0.8519]], "relaxed_in": "r²SCAN", "before_relaxation": {"source": "a calculated one from the Open Quantum Materials Database", "space_group": "P4mm", "cell": {"a": 4.254, "c": 6.546}, "sites": [["Ca", "1a", 0, 0, 0], ["Y", "1b", 0.5, 0.5, 0.3569], ["Ru", "2c", 0.5, 0, 0.6698], ["Si", "1a", 0, 0, 0.49], ["Si", "1b", 0.5, 0.5, 0.8522]]}}, "notes_on_the_results": {"notes": ["The formation energy is relative to fcc Ca, hcp Y (ferromagnetic in r²SCAN, unlike the real metal; the moments lower that metal by about 40 meV per Y atom), hcp Ru and diamond Si.", "No lower state came from starting with parallel or opposed spins."]}, "run_times": {"relaxation_and_ground_state": ["The learned potential PET-MAD, first guess at the structure, which DFT may not use (6 atoms): 14 s on 4 vCPUs (AMD EPYC).", "r²SCAN single point, 11 runs: from 7 s (6 atoms, 294 k-points, light settings) to 32 s (12 atoms, 147 k-points, spin-polarised, light settings) on 4 vCPUs (AMD EPYC), summing to 2.8 min.", "r²SCAN single point (12 atoms, 144 k-points, spin-polarised, light settings): 14 s on 16 vCPUs (AMD EPYC).", "r²SCAN relaxation (6 atoms, 384 k-points, 5 steps): 15 s on 4 vCPUs (AMD EPYC).", "r²SCAN single point with band energies (6 atoms, 384 k-points, bands at 186 k-points): 14 s on 4 vCPUs (AMD EPYC).", "Together these used 18 vCPU-minutes."]}}